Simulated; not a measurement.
{"formula": "Ni2Ga", "space_group": "C2/m", "property": "plasma frequency and Fermi velocity", "method": {"name": "r²SCAN", "program": "The DFT code and BoltzTraP2 26.3.1", "known_error": "In our tests on 28 metals, its plasma frequencies missed the measured ones by 13% in the median and were mostly too high, most of all in the magnets Fe and FeSn, at 1.7 and 2.6 times the measured."}, "notes": ["BoltzTraP2 interpolated the bands from 853 irreducible k-points. The sums over the Fermi surface are at 300 K, without spin–orbit coupling. The plasma frequency is Drude's, unscreened. All electrons are taken to have one mean free path λ, which isn't calculated. Correlations that make electrons heavier are left out."], "values": {"plasma_frequency_eV": 4.83, "rms_fermi_velocity_1e5_m_per_s": 4.84, "resistivity_times_mean_free_path_1e-16_ohm_m2": 10.7, "lowest_plasma_frequency_eV": 3.28, "highest_plasma_frequency_eV": 6.2, "resistivity_times_mean_free_path_along_best_axis_1e-16_ohm_m2": 6.8, "resistivity_times_mean_free_path_along_worst_axis_1e-16_ohm_m2": 20.7}, "structure": {"cell": {"a": 7.62, "b": 3.666, "c": 5.003, "beta": 102.85}, "sites": [["Ni", "2a", 0, 0, 0], ["Ni", "2c", 0, 0, 0.5], ["Ni", "4i", 0.3283, 0, 0.1791], ["Ga", "4i", 0.3444, 0, 0.6942]], "relaxed_in": "r²SCAN", "starting_structure": "a calculated one from the Alexandria database"}, "ground_state": {"method": "r²SCAN", "program": "dft", "energy_above_hull_meV_per_atom": 7, "magnetic_order": "none"}, "notes_on_the_results": {"notes": ["The plasma frequency is 6.20 eV at 13° from a, 4.58 along b and 3.28 at 13° from the normal to the ab plane, with a root mean square of 4.83. On their own k-mesh, these sums have 0.43 states per eV and atom at the Fermi level.", "The resistivity times λ is 6.80 × 10⁻¹⁶ Ω m² at 12° from a, 11.7 along b and 20.7 at 12° from the normal to the ab plane, with a harmonic mean of 10.7.", "The remaining notes are on the crystal's structure and ground state.", "Another structure of this formula, one built by analogy with a form of Pt₂Ga, in space group Pmma, lies 7 meV per atom below the crystal."]}, "run_times": {"this_property": ["r²SCAN single point with band energies, 2 runs (6 atoms, 648 k-points): 26 s (bands at 352 k-points) and 35 s (bands at 320 k-points) on 4 vCPUs (Intel Xeon).", "r²SCAN single point with band energies (6 atoms, 648 k-points, bands at 853 k-points): 15 s on 16 vCPUs (Intel Xeon).", "BoltzTraP2, band interpolation and Boltzmann transport, 2 runs (6 atoms, 5 bands): 7 s (352 irreducible k-points) and 9 s (853 irreducible k-points) on 4 vCPUs (Intel Xeon).", "Together these used 9.1 vCPU-minutes."]}}